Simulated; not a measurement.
{"series": "Core levels after adsorption of Ru(chd)(CO)3 on the close-packed faces of bare metals", "what_changes": "the metal", "about": "These values are gathered from the members' own records, and the series may have further members that aren't given here. A pair of members is compared in the methods that have both. The methods disagree on it if two put it in opposite orders, each by more than any stated margin, and it's otherwise too close to tell if one is within that margin. Signs are counted likewise. A percentage is null where the mean size is within the margin. Agreement between methods doesn't show that they're right.", "quantities": [{"quantity": "Ru 3d5/2 binding energy from the Fermi level, in eV", "methods_and_checks": ["Plane-wave PAW DFT in VASP 6.6.1, as the difference of total energies with and without a core hole, corrected on a surface for the hole's periodic images. Each functional takes the same structure, which r²SCAN+rVV10 in our DFT code relaxed, mostly from a learned potential's proposal. Each element's binding energies are tied to one measured line, so the functionals' agreement on their size shows little, and it's their changes between members that test them. The runs have a frozen core, and on our test molecules r²SCAN's 2p shifts of Al, Si, P and S were on average 6 to 7% larger than all-electron PySCF's, by up to 0.6 eV, and some metals' were off by as large a share or more. A small shift whose initial- and final-state parts nearly cancel can be off by a larger one. A member with unlike atoms of an element gives the sort that its note names. Unless the quantity names an element, that atom can be of another element from one member to the next, as the one that binds comes first. Outside metals each face has its own zero, its vacuum level, so a change of binding energy between faces includes that of their potentials, and spectra wouldn't show it as it stands. Members can differ in their site and coverage, and their own records have the known errors."], "members": [{"member": "bare Co(0001)", "note": "3d5/2 of Ru in Ru(chd)(CO)3, bonded to 7 C, and to Co of the surface; its sort is unchecked against measurements", "r²SCAN": 280.49, "RPBE": 280.45, "PBEsol": 280.38}, {"member": "bare Cu(111)", "note": "3d5/2 of Ru in Ru(chd)(CO)3, bonded to 5 C, and to 2 Cu of the surface; its own record has a doubt; its sort is unchecked against measurements", "r²SCAN": 280.33, "RPBE": 280.31, "PBEsol": 280.25}, {"member": "bare Mo(110)", "note": "3d5/2 of Ru in Ru(chd)(CO)3, bonded to 7 C, and to Mo of the surface; its sort is unchecked against measurements", "r²SCAN": 280.69, "RPBE": 280.66, "PBEsol": 280.59}, {"member": "bare Ru(0001)", "note": "3d5/2 of Ru in Ru(chd)(CO)3, bonded to 7 C, and to 2 Ru of the surface; its sort is unchecked against measurements", "r²SCAN": 280.6, "RPBE": 280.58, "PBEsol": 280.5}, {"member": "bare W(110)", "note": "3d5/2 of Ru in Ru(chd)(CO)3, bonded to 5 C, and to 2 W of the surface; its own record has a doubt; its sort is unchecked against measurements", "r²SCAN": 280.2, "RPBE": 280.19, "PBEsol": 280.14}], "agreement": {"margin": 0.1, "all methods": {"on_each_member's_sign": {"agree": 5, "disagree": 0}, "on_each_pair's_order": {"agree": 9, "disagree": 0, "too_close_to_tell": 1}}, "RPBE against r²SCAN": {"on_each_member's_sign": {"agree": 5, "disagree": 0}, "on_each_pair's_order": {"agree": 9, "disagree": 0, "too_close_to_tell": 1}, "mean_difference": -0.024, "mean_absolute_difference_as_percent_of_the_mean_size": 0.0, "mean_absolute_difference_in_changes_between_members_as_percent_of_their_mean_size": 5.6}, "PBEsol against r²SCAN": {"on_each_member's_sign": {"agree": 5, "disagree": 0}, "on_each_pair's_order": {"agree": 9, "disagree": 0, "too_close_to_tell": 1}, "mean_difference": -0.09, "mean_absolute_difference_as_percent_of_the_mean_size": 0.0, "mean_absolute_difference_in_changes_between_members_as_percent_of_their_mean_size": 9.6}}}, {"quantity": "shift from free Ru(chd)(CO)3's Ru bonded to 7 C, in eV", "methods_and_checks": ["Plane-wave PAW DFT in VASP 6.6.1, as the difference of total energies with and without a core hole, corrected on a surface for the hole's periodic images. Each functional takes the same structure, which r²SCAN+rVV10 in our DFT code relaxed, mostly from a learned potential's proposal. Each element's binding energies are tied to one measured line, so the functionals' agreement on their size shows little, and it's their changes between members that test them. The runs have a frozen core, and on our test molecules r²SCAN's 2p shifts of Al, Si, P and S were on average 6 to 7% larger than all-electron PySCF's, by up to 0.6 eV, and some metals' were off by as large a share or more. A small shift whose initial- and final-state parts nearly cancel can be off by a larger one. A member with unlike atoms of an element gives the sort that its note names. Unless the quantity names an element, that atom can be of another element from one member to the next, as the one that binds comes first. Outside metals each face has its own zero, its vacuum level, so a change of binding energy between faces includes that of their potentials, and spectra wouldn't show it as it stands. Members can differ in their site and coverage, and their own records have the known errors."], "members": [{"member": "bare Co(0001)", "note": "3d5/2 of Ru in Ru(chd)(CO)3, bonded to 7 C, and to Co of the surface; counted from free Ru(chd)(CO)3's Ru bonded to 7 C; its sort is unchecked against measurements", "r²SCAN": -1.92, "RPBE": -1.99, "PBEsol": -1.75}, {"member": "bare Cu(111)", "note": "3d5/2 of Ru in Ru(chd)(CO)3, bonded to 5 C, and to 2 Cu of the surface; counted from free Ru(chd)(CO)3's Ru bonded to 7 C; its own record has a doubt; its sort is unchecked against measurements", "r²SCAN": -2.23, "RPBE": -2.3, "PBEsol": -2.06}, {"member": "bare Mo(110)", "note": "3d5/2 of Ru in Ru(chd)(CO)3, bonded to 7 C, and to Mo of the surface; counted from free Ru(chd)(CO)3's Ru bonded to 7 C; its sort is unchecked against measurements", "r²SCAN": -2.09, "RPBE": -2.12, "PBEsol": -1.91}, {"member": "bare Ru(0001)", "note": "3d5/2 of Ru in Ru(chd)(CO)3, bonded to 7 C, and to 2 Ru of the surface; counted from free Ru(chd)(CO)3's Ru bonded to 7 C; its sort is unchecked against measurements", "r²SCAN": -1.76, "RPBE": -1.78, "PBEsol": -1.56}, {"member": "bare W(110)", "note": "3d5/2 of Ru in Ru(chd)(CO)3, bonded to 5 C, and to 2 W of the surface; counted from free Ru(chd)(CO)3's Ru bonded to 7 C; its own record has a doubt; its sort is unchecked against measurements", "r²SCAN": -2.29, "RPBE": -2.35, "PBEsol": -2.18}], "agreement": {"margin": 0.1, "all methods": {"on_each_member's_sign": {"agree": 5, "disagree": 0}, "on_each_pair's_order": {"agree": 9, "disagree": 0, "too_close_to_tell": 1}}, "RPBE against r²SCAN": {"on_each_member's_sign": {"agree": 5, "disagree": 0}, "on_each_pair's_order": {"agree": 9, "disagree": 0, "too_close_to_tell": 1}, "mean_difference": -0.05, "mean_absolute_difference_as_percent_of_the_mean_size": 2.4, "mean_absolute_difference_in_changes_between_members_as_percent_of_their_mean_size": 10.2}, "PBEsol against r²SCAN": {"on_each_member's_sign": {"agree": 5, "disagree": 0}, "on_each_pair's_order": {"agree": 9, "disagree": 0, "too_close_to_tell": 1}, "mean_difference": 0.166, "mean_absolute_difference_as_percent_of_the_mean_size": 8.1, "mean_absolute_difference_in_changes_between_members_as_percent_of_their_mean_size": 13.9}}}, {"quantity": "O 1s binding energy from the Fermi level, in eV", "methods_and_checks": ["Plane-wave PAW DFT in VASP 6.6.1, as the difference of total energies with and without a core hole, corrected on a surface for the hole's periodic images. Each functional takes the same structure, which r²SCAN+rVV10 in our DFT code relaxed, mostly from a learned potential's proposal. Each element's binding energies are tied to one measured line, so the functionals' agreement on their size shows little, and it's their changes between members that test them. The runs have a frozen core, and on our test molecules r²SCAN's 2p shifts of Al, Si, P and S were on average 6 to 7% larger than all-electron PySCF's, by up to 0.6 eV, and some metals' were off by as large a share or more. A small shift whose initial- and final-state parts nearly cancel can be off by a larger one. A member with unlike atoms of an element gives the sort that its note names. Unless the quantity names an element, that atom can be of another element from one member to the next, as the one that binds comes first. Outside metals each face has its own zero, its vacuum level, so a change of binding energy between faces includes that of their potentials, and spectra wouldn't show it as it stands. Members can differ in their site and coverage, and their own records have the known errors."], "members": [{"member": "bare Co(0001)", "note": "1s of O in Ru(chd)(CO)3, bonded to C, and to 2 Co of the surface; its sort is unchecked against measurements", "r²SCAN": 531.52, "RPBE": 531.48, "PBEsol": 531.64}, {"member": "bare Cu(111)", "note": "1s of O in Ru(chd)(CO)3, bonded to C; its own record has a doubt; its sort is unchecked against measurements", "r²SCAN": 531.93, "RPBE": 531.89, "PBEsol": 531.97}, {"member": "bare Mo(110)", "note": "1s of O in Ru(chd)(CO)3, bonded to C, and to 2 Mo of the surface; its sort is unchecked against measurements", "r²SCAN": 531.33, "RPBE": 531.37, "PBEsol": 531.55}, {"member": "bare Ru(0001)", "note": "1s of O in Ru(chd)(CO)3, bonded to C, and to Ru of the surface; its sort is unchecked against measurements", "r²SCAN": 530.87, "RPBE": 530.89, "PBEsol": 531.03}, {"member": "bare W(110)", "note": "1s of O in Ru(chd)(CO)3, bonded to C, and to W of the surface; its own record has a doubt; its sort is unchecked against measurements", "r²SCAN": 530.73, "RPBE": 530.79, "PBEsol": 530.95}], "agreement": {"margin": 0.1, "all methods": {"on_each_member's_sign": {"agree": 5, "disagree": 0}, "on_each_pair's_order": {"agree": 8, "disagree": 0, "too_close_to_tell": 2}}, "RPBE against r²SCAN": {"on_each_member's_sign": {"agree": 5, "disagree": 0}, "on_each_pair's_order": {"agree": 9, "disagree": 0, "too_close_to_tell": 1}, "mean_difference": 0.008, "mean_absolute_difference_as_percent_of_the_mean_size": 0.0, "mean_absolute_difference_in_changes_between_members_as_percent_of_their_mean_size": 9.2}, "PBEsol against r²SCAN": {"on_each_member's_sign": {"agree": 5, "disagree": 0}, "on_each_pair's_order": {"agree": 8, "disagree": 0, "too_close_to_tell": 2}, "mean_difference": 0.152, "mean_absolute_difference_as_percent_of_the_mean_size": 0.0, "mean_absolute_difference_in_changes_between_members_as_percent_of_their_mean_size": 15.1}}}, {"quantity": "shift from free Ru(chd)(CO)3's O bonded to C, in eV", "methods_and_checks": ["Plane-wave PAW DFT in VASP 6.6.1, as the difference of total energies with and without a core hole, corrected on a surface for the hole's periodic images. Each functional takes the same structure, which r²SCAN+rVV10 in our DFT code relaxed, mostly from a learned potential's proposal. Each element's binding energies are tied to one measured line, so the functionals' agreement on their size shows little, and it's their changes between members that test them. The runs have a frozen core, and on our test molecules r²SCAN's 2p shifts of Al, Si, P and S were on average 6 to 7% larger than all-electron PySCF's, by up to 0.6 eV, and some metals' were off by as large a share or more. A small shift whose initial- and final-state parts nearly cancel can be off by a larger one. A member with unlike atoms of an element gives the sort that its note names. Unless the quantity names an element, that atom can be of another element from one member to the next, as the one that binds comes first. Outside metals each face has its own zero, its vacuum level, so a change of binding energy between faces includes that of their potentials, and spectra wouldn't show it as it stands. Members can differ in their site and coverage, and their own records have the known errors."], "members": [{"member": "bare Co(0001)", "note": "1s of O in Ru(chd)(CO)3, bonded to C, and to 2 Co of the surface; counted from free Ru(chd)(CO)3's O bonded to C; its sort is unchecked against measurements", "r²SCAN": -2.66, "RPBE": -2.75, "PBEsol": -2.47}, {"member": "bare Cu(111)", "note": "1s of O in Ru(chd)(CO)3, bonded to C; counted from free Ru(chd)(CO)3's O bonded to C; its own record has a doubt; its sort is unchecked against measurements", "r²SCAN": -2.4, "RPBE": -2.5, "PBEsol": -2.31}, {"member": "bare Mo(110)", "note": "1s of O in Ru(chd)(CO)3, bonded to C, and to 2 Mo of the surface; counted from free Ru(chd)(CO)3's O bonded to C; its sort is unchecked against measurements", "r²SCAN": -3.22, "RPBE": -3.19, "PBEsol": -2.91}, {"member": "bare Ru(0001)", "note": "1s of O in Ru(chd)(CO)3, bonded to C, and to Ru of the surface; counted from free Ru(chd)(CO)3's O bonded to C; its sort is unchecked against measurements", "r²SCAN": -3.26, "RPBE": -3.25, "PBEsol": -2.99}, {"member": "bare W(110)", "note": "1s of O in Ru(chd)(CO)3, bonded to C, and to W of the surface; counted from free Ru(chd)(CO)3's O bonded to C; its own record has a doubt; its sort is unchecked against measurements", "r²SCAN": -3.53, "RPBE": -3.53, "PBEsol": -3.34}], "agreement": {"margin": 0.1, "all methods": {"on_each_member's_sign": {"agree": 5, "disagree": 0}, "on_each_pair's_order": {"agree": 9, "disagree": 0, "too_close_to_tell": 1}}, "RPBE against r²SCAN": {"on_each_member's_sign": {"agree": 5, "disagree": 0}, "on_each_pair's_order": {"agree": 9, "disagree": 0, "too_close_to_tell": 1}, "mean_difference": -0.03, "mean_absolute_difference_as_percent_of_the_mean_size": 1.5, "mean_absolute_difference_in_changes_between_members_as_percent_of_their_mean_size": 12.6}, "PBEsol against r²SCAN": {"on_each_member's_sign": {"agree": 5, "disagree": 0}, "on_each_pair's_order": {"agree": 9, "disagree": 0, "too_close_to_tell": 1}, "mean_difference": 0.21, "mean_absolute_difference_as_percent_of_the_mean_size": 7.0, "mean_absolute_difference_in_changes_between_members_as_percent_of_their_mean_size": 18.2}}}, {"quantity": "C 1s binding energy from the Fermi level, in eV", "methods_and_checks": ["Plane-wave PAW DFT in VASP 6.6.1, as the difference of total energies with and without a core hole, corrected on a surface for the hole's periodic images. Each functional takes the same structure, which r²SCAN+rVV10 in our DFT code relaxed, mostly from a learned potential's proposal. Each element's binding energies are tied to one measured line, so the functionals' agreement on their size shows little, and it's their changes between members that test them. The runs have a frozen core, and on our test molecules r²SCAN's 2p shifts of Al, Si, P and S were on average 6 to 7% larger than all-electron PySCF's, by up to 0.6 eV, and some metals' were off by as large a share or more. A small shift whose initial- and final-state parts nearly cancel can be off by a larger one. A member with unlike atoms of an element gives the sort that its note names. Unless the quantity names an element, that atom can be of another element from one member to the next, as the one that binds comes first. Outside metals each face has its own zero, its vacuum level, so a change of binding energy between faces includes that of their potentials, and spectra wouldn't show it as it stands. Members can differ in their site and coverage, and their own records have the known errors."], "members": [{"member": "bare Co(0001)", "note": "1s of C in Ru(chd)(CO)3, bonded to O and Ru, and to 2 Co of the surface; its sort is unchecked against measurements", "r²SCAN": 285.45, "RPBE": 285.43, "PBEsol": 285.63}, {"member": "bare Cu(111)", "note": "1s of C in Ru(chd)(CO)3, bonded to O and Ru, and to Cu of the surface; its own record has a doubt; its sort is unchecked against measurements", "r²SCAN": 285.93, "RPBE": 285.81, "PBEsol": 286.03}, {"member": "bare Mo(110)", "note": "1s of C in Ru(chd)(CO)3, bonded to O and Ru, and to 3 Mo of the surface; its sort is unchecked against measurements", "r²SCAN": 284.73, "RPBE": 284.8, "PBEsol": 285.01}, {"member": "bare Ru(0001)", "note": "1s of C in Ru(chd)(CO)3, bonded to O and Ru, and to 3 Ru of the surface; its sort is unchecked against measurements", "r²SCAN": 285.38, "RPBE": 285.38, "PBEsol": 285.58}, {"member": "bare W(110)", "note": "1s of C in Ru(chd)(CO)3, bonded to O and Ru, and to 3 W of the surface; its own record has a doubt; its sort is unchecked against measurements", "r²SCAN": 284.66, "RPBE": 284.71, "PBEsol": 284.92}], "agreement": {"margin": 0.1, "all methods": {"on_each_member's_sign": {"agree": 5, "disagree": 0}, "on_each_pair's_order": {"agree": 8, "disagree": 0, "too_close_to_tell": 2}}, "RPBE against r²SCAN": {"on_each_member's_sign": {"agree": 5, "disagree": 0}, "on_each_pair's_order": {"agree": 8, "disagree": 0, "too_close_to_tell": 2}, "mean_difference": -0.004, "mean_absolute_difference_as_percent_of_the_mean_size": 0.0, "mean_absolute_difference_in_changes_between_members_as_percent_of_their_mean_size": 13.8}, "PBEsol against r²SCAN": {"on_each_member's_sign": {"agree": 5, "disagree": 0}, "on_each_pair's_order": {"agree": 8, "disagree": 0, "too_close_to_tell": 2}, "mean_difference": 0.204, "mean_absolute_difference_as_percent_of_the_mean_size": 0.1, "mean_absolute_difference_in_changes_between_members_as_percent_of_their_mean_size": 13.5}}}, {"quantity": "shift from free Ru(chd)(CO)3's C bonded to O and Ru, in eV", "methods_and_checks": ["Plane-wave PAW DFT in VASP 6.6.1, as the difference of total energies with and without a core hole, corrected on a surface for the hole's periodic images. Each functional takes the same structure, which r²SCAN+rVV10 in our DFT code relaxed, mostly from a learned potential's proposal. Each element's binding energies are tied to one measured line, so the functionals' agreement on their size shows little, and it's their changes between members that test them. The runs have a frozen core, and on our test molecules r²SCAN's 2p shifts of Al, Si, P and S were on average 6 to 7% larger than all-electron PySCF's, by up to 0.6 eV, and some metals' were off by as large a share or more. A small shift whose initial- and final-state parts nearly cancel can be off by a larger one. A member with unlike atoms of an element gives the sort that its note names. Unless the quantity names an element, that atom can be of another element from one member to the next, as the one that binds comes first. Outside metals each face has its own zero, its vacuum level, so a change of binding energy between faces includes that of their potentials, and spectra wouldn't show it as it stands. Members can differ in their site and coverage, and their own records have the known errors."], "members": [{"member": "bare Co(0001)", "note": "1s of C in Ru(chd)(CO)3, bonded to O and Ru, and to 2 Co of the surface; counted from free Ru(chd)(CO)3's C bonded to O and Ru; its sort is unchecked against measurements", "r²SCAN": -2.61, "RPBE": -2.55, "PBEsol": -2.33}, {"member": "bare Cu(111)", "note": "1s of C in Ru(chd)(CO)3, bonded to O and Ru, and to Cu of the surface; counted from free Ru(chd)(CO)3's C bonded to O and Ru; its own record has a doubt; its sort is unchecked against measurements", "r²SCAN": -2.28, "RPBE": -2.32, "PBEsol": -2.1}, {"member": "bare Mo(110)", "note": "1s of C in Ru(chd)(CO)3, bonded to O and Ru, and to 3 Mo of the surface; counted from free Ru(chd)(CO)3's C bonded to O and Ru; its sort is unchecked against measurements", "r²SCAN": -3.69, "RPBE": -3.5, "PBEsol": -3.29}, {"member": "bare Ru(0001)", "note": "1s of C in Ru(chd)(CO)3, bonded to O and Ru, and to 3 Ru of the surface; counted from free Ru(chd)(CO)3's C bonded to O and Ru; its sort is unchecked against measurements", "r²SCAN": -2.62, "RPBE": -2.49, "PBEsol": -2.28}, {"member": "bare W(110)", "note": "1s of C in Ru(chd)(CO)3, bonded to O and Ru, and to 3 W of the surface; counted from free Ru(chd)(CO)3's C bonded to O and Ru; its own record has a doubt; its sort is unchecked against measurements", "r²SCAN": -3.48, "RPBE": -3.36, "PBEsol": -3.21}], "agreement": {"margin": 0.1, "all methods": {"on_each_member's_sign": {"agree": 5, "disagree": 0}, "on_each_pair's_order": {"agree": 8, "disagree": 0, "too_close_to_tell": 2}}, "RPBE against r²SCAN": {"on_each_member's_sign": {"agree": 5, "disagree": 0}, "on_each_pair's_order": {"agree": 9, "disagree": 0, "too_close_to_tell": 1}, "mean_difference": 0.092, "mean_absolute_difference_as_percent_of_the_mean_size": 3.7, "mean_absolute_difference_in_changes_between_members_as_percent_of_their_mean_size": 14.4}, "PBEsol against r²SCAN": {"on_each_member's_sign": {"agree": 5, "disagree": 0}, "on_each_pair's_order": {"agree": 8, "disagree": 0, "too_close_to_tell": 2}, "mean_difference": 0.294, "mean_absolute_difference_as_percent_of_the_mean_size": 10.0, "mean_absolute_difference_in_changes_between_members_as_percent_of_their_mean_size": 13.8}}}, {"quantity": "shift from free Ru(chd)(CO)3's C bonded to H, 2 C and Ru, in eV", "methods_and_checks": ["Plane-wave PAW DFT in VASP 6.6.1, as the difference of total energies with and without a core hole, corrected on a surface for the hole's periodic images. Each functional takes the same structure, which r²SCAN+rVV10 in our DFT code relaxed, mostly from a learned potential's proposal. Each element's binding energies are tied to one measured line, so the functionals' agreement on their size shows little, and it's their changes between members that test them. The runs have a frozen core, and on our test molecules r²SCAN's 2p shifts of Al, Si, P and S were on average 6 to 7% larger than all-electron PySCF's, by up to 0.6 eV, and some metals' were off by as large a share or more. A small shift whose initial- and final-state parts nearly cancel can be off by a larger one. A member with unlike atoms of an element gives the sort that its note names. Unless the quantity names an element, that atom can be of another element from one member to the next, as the one that binds comes first. Outside metals each face has its own zero, its vacuum level, so a change of binding energy between faces includes that of their potentials, and spectra wouldn't show it as it stands. Members can differ in their site and coverage, and their own records have the known errors."], "members": [{"member": "bare Co(0001)", "note": "1s of C in Ru(chd)(CO)3, bonded to H, 2 C and Ru; counted from free Ru(chd)(CO)3's C bonded to H, 2 C and Ru (the one at 290.13 eV in r²SCAN, 1.43, 1.51 and 2.22 Å from its heavy neighbours); its sort is unchecked against measurements. Of its like atoms that share a line, only the one with the hole gives the shift. They differ in the gas, so a step to another member can include a change of atom.", "r²SCAN": -1.13, "RPBE": -1.25, "PBEsol": -1.07}, {"member": "bare Cu(111)", "note": "1s of C in Ru(chd)(CO)3, bonded to H and 2 C, and to Cu of the surface; counted from free Ru(chd)(CO)3's C bonded to H, 2 C and Ru (the one at 290.13 eV in r²SCAN, 1.43, 1.51 and 2.22 Å from its heavy neighbours); its own record has a doubt; its sort is unchecked against measurements. Of its like atoms that share a line, only the one with the hole gives the shift. They differ in the gas, so a step to another member can include a change of atom.", "r²SCAN": -1.54, "RPBE": -1.71, "PBEsol": -1.54}, {"member": "bare Mo(110)", "note": "1s of C in Ru(chd)(CO)3, bonded to H, 2 C and Ru; counted from free Ru(chd)(CO)3's C bonded to H, 2 C and Ru (the one at 290.13 eV in r²SCAN, 1.43, 1.51 and 2.22 Å from its heavy neighbours); its own record has a doubt; its sort is unchecked against measurements. Of its like atoms that share a line, only the one with the hole gives the shift. They differ in the gas, so a step to another member can include a change of atom.", "r²SCAN": -1.48, "RPBE": -1.55, "PBEsol": -1.38}, {"member": "bare Ru(0001)", "note": "1s of C in Ru(chd)(CO)3, bonded to H, 2 C and Ru; counted from free Ru(chd)(CO)3's C bonded to H, 2 C and Ru (the one at 290.13 eV in r²SCAN, 1.43, 1.51 and 2.22 Å from its heavy neighbours); its own record has a doubt; its sort is unchecked against measurements. Of its like atoms that share a line, only the one with the hole gives the shift. They differ in the gas, so a step to another member can include a change of atom.", "r²SCAN": -1.16, "RPBE": -1.21, "PBEsol": -1.04}, {"member": "bare W(110)", "note": "1s of C in Ru(chd)(CO)3, bonded to H and 2 C, and to 3 W of the surface; counted from free Ru(chd)(CO)3's C bonded to H, 2 C and Ru (the one at 290.13 eV in r²SCAN, 1.43, 1.51 and 2.22 Å from its heavy neighbours); its own record has a doubt; its sort is unchecked against measurements", "r²SCAN": -0.35, "RPBE": -0.46, "PBEsol": -0.34}], "agreement": {"margin": 0.1, "all methods": {"on_each_member's_sign": {"agree": 5, "disagree": 0}, "on_each_pair's_order": {"agree": 8, "disagree": 0, "too_close_to_tell": 2}}, "RPBE against r²SCAN": {"on_each_member's_sign": {"agree": 5, "disagree": 0}, "on_each_pair's_order": {"agree": 8, "disagree": 0, "too_close_to_tell": 2}, "mean_difference": -0.104, "mean_absolute_difference_as_percent_of_the_mean_size": 9.2, "mean_absolute_difference_in_changes_between_members_as_percent_of_their_mean_size": 10.6}, "PBEsol against r²SCAN": {"on_each_member's_sign": {"agree": 5, "disagree": 0}, "on_each_pair's_order": {"agree": 8, "disagree": 0, "too_close_to_tell": 2}, "mean_difference": 0.058, "mean_absolute_difference_as_percent_of_the_mean_size": 5.1, "mean_absolute_difference_in_changes_between_members_as_percent_of_their_mean_size": 12.1}}}, {"quantity": "shift from free Ru(chd)(CO)3's C bonded to 2 H and 2 C, in eV", "methods_and_checks": ["Plane-wave PAW DFT in VASP 6.6.1, as the difference of total energies with and without a core hole, corrected on a surface for the hole's periodic images. Each functional takes the same structure, which r²SCAN+rVV10 in our DFT code relaxed, mostly from a learned potential's proposal. Each element's binding energies are tied to one measured line, so the functionals' agreement on their size shows little, and it's their changes between members that test them. The runs have a frozen core, and on our test molecules r²SCAN's 2p shifts of Al, Si, P and S were on average 6 to 7% larger than all-electron PySCF's, by up to 0.6 eV, and some metals' were off by as large a share or more. A small shift whose initial- and final-state parts nearly cancel can be off by a larger one. A member with unlike atoms of an element gives the sort that its note names. Unless the quantity names an element, that atom can be of another element from one member to the next, as the one that binds comes first. Outside metals each face has its own zero, its vacuum level, so a change of binding energy between faces includes that of their potentials, and spectra wouldn't show it as it stands. Members can differ in their site and coverage, and their own records have the known errors."], "members": [{"member": "bare Co(0001)", "note": "1s of C in Ru(chd)(CO)3, bonded to 2 H and 2 C; counted from free Ru(chd)(CO)3's C bonded to 2 H and 2 C; its own record has a doubt; its sort is unchecked against measurements. With a hole in every cell the work function is under 2 eV, so the species probably draws too many electrons.", "r²SCAN": -0.8, "RPBE": -0.91, "PBEsol": -0.74}, {"member": "bare Cu(111)", "note": "1s of C in Ru(chd)(CO)3, bonded to 2 H and 2 C; counted from free Ru(chd)(CO)3's C bonded to 2 H and 2 C; its own record has a doubt; its sort is unchecked against measurements", "r²SCAN": -0.91, "RPBE": -1.05, "PBEsol": -0.9}, {"member": "bare Mo(110)", "note": "1s of C in Ru(chd)(CO)3, bonded to 2 H and 2 C; counted from free Ru(chd)(CO)3's C bonded to 2 H and 2 C; its own record has a doubt; its sort is unchecked against measurements", "r²SCAN": -1.22, "RPBE": -1.27, "PBEsol": -1.12}, {"member": "bare Ru(0001)", "note": "1s of C in Ru(chd)(CO)3, bonded to 2 H and 2 C; counted from free Ru(chd)(CO)3's C bonded to 2 H and 2 C; its own record has a doubt; its sort is unchecked against measurements", "r²SCAN": -0.87, "RPBE": -0.91, "PBEsol": -0.75}, {"member": "bare W(110)", "note": "1s of C in Ru(chd)(CO)3, bonded to 2 H and 2 C, and to W of the surface; counted from free Ru(chd)(CO)3's C bonded to 2 H and 2 C; its own record has a doubt; its sort is unchecked against measurements", "r²SCAN": -0.62, "RPBE": -0.77, "PBEsol": -0.63}], "agreement": {"margin": 0.1, "all methods": {"on_each_member's_sign": {"agree": 5, "disagree": 0}, "on_each_pair's_order": {"agree": 8, "disagree": 0, "too_close_to_tell": 2}}, "RPBE against r²SCAN": {"on_each_member's_sign": {"agree": 5, "disagree": 0}, "on_each_pair's_order": {"agree": 8, "disagree": 0, "too_close_to_tell": 2}, "mean_difference": -0.098, "mean_absolute_difference_as_percent_of_the_mean_size": 11.1, "mean_absolute_difference_in_changes_between_members_as_percent_of_their_mean_size": 23.7}, "PBEsol against r²SCAN": {"on_each_member's_sign": {"agree": 5, "disagree": 0}, "on_each_pair's_order": {"agree": 8, "disagree": 0, "too_close_to_tell": 2}, "mean_difference": 0.056, "mean_absolute_difference_as_percent_of_the_mean_size": 6.8, "mean_absolute_difference_in_changes_between_members_as_percent_of_their_mean_size": 26.7}}}, {"quantity": "shift from the substrate's own line, of a surface atom that the species has changed, in eV", "methods_and_checks": ["Plane-wave PAW DFT in VASP 6.6.1, as the difference of total energies with and without a core hole, corrected on a surface for the hole's periodic images. Each functional takes the same structure, which r²SCAN+rVV10 in our DFT code relaxed, mostly from a learned potential's proposal. Each element's binding energies are tied to one measured line, so the functionals' agreement on their size shows little, and it's their changes between members that test them. The runs have a frozen core, and on our test molecules r²SCAN's 2p shifts of Al, Si, P and S were on average 6 to 7% larger than all-electron PySCF's, by up to 0.6 eV, and some metals' were off by as large a share or more. A small shift whose initial- and final-state parts nearly cancel can be off by a larger one. A member with unlike atoms of an element gives the sort that its note names. Unless the quantity names an element, that atom can be of another element from one member to the next, as the one that binds comes first. Outside metals each face has its own zero, its vacuum level, so a change of binding energy between faces includes that of their potentials, and spectra wouldn't show it as it stands. Members can differ in their site and coverage, and their own records have the known errors."], "members": [{"member": "bare Co(0001)", "note": "2p3/2 of surface Co bonded to 9 Co, and to C of the species; its own record has a doubt; its sort is unchecked against measurements", "r²SCAN": -0.04, "RPBE": -0.08, "PBEsol": -0.09}, {"member": "bare Cu(111)", "note": "2p3/2 of surface Cu bonded to 9 Cu, and to C of the species; its own record has a doubt; its sort is unchecked against measurements", "r²SCAN": 0.09, "RPBE": 0.08, "PBEsol": 0.08}, {"member": "bare Mo(110)", "note": "3d5/2 of surface Mo bonded to 10 Mo, and to O and C of the species; its sort is unchecked against measurements", "r²SCAN": -0.04, "RPBE": -0.05, "PBEsol": -0.05}, {"member": "bare Ru(0001)", "note": "3d5/2 of surface Ru bonded to 9 Ru, and to O and C of the species; its sort is unchecked against measurements", "r²SCAN": -0.06, "RPBE": -0.06, "PBEsol": -0.05}, {"member": "bare W(110)", "note": "4f7/2 of surface W bonded to 10 W, and to O and C of the species; its own record has a doubt; its sort is unchecked against measurements", "r²SCAN": 0.2, "RPBE": 0.18, "PBEsol": 0.18}], "agreement": {"margin": 0.1, "all methods": {"on_each_member's_sign": {"agree": 1, "disagree": 0, "too_close_to_tell": 4}, "on_each_pair's_order": {"agree": 6, "disagree": 0, "too_close_to_tell": 4}}, "RPBE against r²SCAN": {"on_each_member's_sign": {"agree": 1, "disagree": 0, "too_close_to_tell": 4}, "on_each_pair's_order": {"agree": 6, "disagree": 0, "too_close_to_tell": 4}, "mean_difference": -0.016, "mean_absolute_difference_as_percent_of_the_mean_size": null, "mean_absolute_difference_in_changes_between_members_as_percent_of_their_mean_size": 13.8}, "PBEsol against r²SCAN": {"on_each_member's_sign": {"agree": 1, "disagree": 0, "too_close_to_tell": 4}, "on_each_pair's_order": {"agree": 6, "disagree": 0, "too_close_to_tell": 4}, "mean_difference": -0.016, "mean_absolute_difference_as_percent_of_the_mean_size": null, "mean_absolute_difference_in_changes_between_members_as_percent_of_their_mean_size": 20.0}}}]}